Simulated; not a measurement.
{"formula": "HgTe", "space_group": "Fm-3m", "property": "surface energy and work function", "of": {"face": "(1 1 0)", "termination": "HgTe, with HgTe at 2.14 Å beneath it as cut"}, "method": {"name": "r²SCAN+rVV10 on a slab", "program": "dft", "known_error": "In our r²SCAN tests, work functions were 0.2 eV too low on average and up to 0.7 (37 faces of 16 crystals), and five elements' mean surface energies within 21% of measurement; compounds' are untested."}, "notes": ["The surface stress is rough: in our test on one face of a metal, it went from 0.8 to 1.9 N/m with the mesh and the thickness.", "The cut breaks 15.5 Hg–Te (3.02 Å) bonds per nm², for the two new faces together.", "The slab is bare and stoichiometric. A learned potential (PET-OMat) chose its cut and starting positions, from which r²SCAN+rVV10 relaxed it. A reconstruction may have been missed, and no other thickness was tried.", "The values leave out spin–orbit coupling.", "The remaining notes are on the crystal's structure and ground state.", "A real form can lie above another if it is made at high pressure or temperature. DFT can also misrank two forms, as r²SCAN puts rutile above anatase, and hcp Co above bcc."], "values": {"surface_energy_J_per_m2": 0.55, "work_function_eV": 4.97, "tensile_surface_stress_averaged_over_directions_N_per_m": 0.6, "outer_atoms_move_out_from_slab_middle_A": {"Hg": -0.17, "Te": 0.01}}, "measured": ["Measured on HgTe (F-43m): work function 5.9 eV."], "structure": {"cell": {"a": 6.045}, "sites": [["Hg", "4a", 0, 0, 0], ["Te", "4b", 0.5, 0.5, 0.5]], "relaxed_in": "r²SCAN+rVV10", "starting_structure": "a calculated one from the Materials Project", "slab": {"atoms": 14, "thickness_A": 15.0, "surface_cell": {"a": 4.27, "b": 6.04, "gamma": 90.0}}}, "ground_state": {"method": "r²SCAN+rVV10", "program": "dft", "energy_above_hull_meV_per_atom": 94, "magnetic_order": "none"}, "notes_on_the_results": {"notes": ["Another cut of this face gives 0.53 J/m².", "The remaining notes are on the crystal's structure and ground state.", "The crystal lies 94 meV per atom above another structure of this formula, a measured one (COD 1537778) in space group F-43m."]}, "run_times": {"this_property": ["The learned potential PET-OMat, first guess at the structure, which DFT may not use (2 atoms): 12 s on 4 vCPUs (AMD EPYC).", "The learned potential PET-OMat, screening and relaxations of candidate slabs, 4 runs (at most 112 atoms): from 62 s to 2.5 min (both of those: 1 face) on 16 vCPUs (AMD EPYC), summing to 6.8 min.", "r²SCAN+rVV10 relaxation in a fixed cell, 5 runs (cell with vacuum): from 9 s (10 atoms, 81 k-points, 4 steps) to 85 s (48 atoms, 18 k-points, 5 steps) on 16 vCPUs (AMD EPYC), summing to 3.5 min.", "r²SCAN+rVV10 single point, 5 runs: from 20 s (2 atoms, 3,888 k-points) to 72 s (48 atoms, 36 k-points, cell with vacuum) on 16 vCPUs (AMD EPYC), summing to 3.4 min.", "r²SCAN+rVV10 single point, 5 runs: from 26 s (10 atoms, 169 k-points, cell with vacuum) to 60 s (4 atoms, 1,953 k-points) on 4 vCPUs (AMD EPYC), summing to 3.5 min.", "Together these used 3.9 vCPU-hours.", "These runs were for 5 cuts of its faces together."]}}